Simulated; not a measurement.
{"formula": "Ga2Sn2S5", "space_group": "Pna2_1", "property": "band gap under pressure", "method": {"name": "r²SCAN, from cells of slightly less and more volume with the shape and atoms relaxed, at 0 K", "program": "dft", "known_error": "In our tests of r²SCAN on nine mostly stiff crystals without moments, the gap's dE/d ln V was on average 1.0 eV from the measured one and its dE/dP 7 meV per GPa, though a soft crystal's error per GPa can be many times that."}, "notes": ["The slopes leave out spin–orbit coupling, which can change them.", "The remaining notes are on the crystal's structure and ground state.", "The gap in r²SCAN is typically 20 to 30% too narrow, by our tests."], "values": {"gap_slope_with_pressure_meV_per_GPa": -109, "gap_slope_with_log_volume_eV": 2.95, "least_direct_gap_slope_with_log_volume_eV": 3.46, "hydrostatic_bulk_modulus_GPa": 27.1}, "structure": {"cell": {"a": 12.554, "b": 6.328, "c": 10.973}, "sites": [["Ga", "4a", 0.1815, 0.1546, 0], ["Ga", "4a", 0.2307, 0.6471, 0.1663], ["Sn", "4a", 0.0215, 0.4469, 0.5256], ["Sn", "4a", 0.0377, 0.0496, 0.297], ["S", "4a", 0.0059, 0.1438, 0.0588], ["S", "4a", 0.0597, 0.6469, 0.2416], ["S", "4a", 0.1736, 0.9802, 0.8157], ["S", "4a", 0.2131, 0.4904, 0.6424], ["S", "4a", 0.228, 0.4956, 0.9799]], "relaxed_in": "r²SCAN", "starting_structure": "a measured one from the Crystallography Open Database"}, "ground_state": {"method": "r²SCAN", "program": "dft", "energy_above_hull_meV_per_atom": 0, "band_gap_eV": 1.98, "band_gap_with_spin_orbit_eV": 1.93, "magnetic_order": "none"}, "notes_on_the_results": {"notes": ["With 2% less and more volume (steps of 0.02 in ln V), and the shape and atoms relaxed, the pressure changes by +0.57 and −0.51 GPa, which is a bulk modulus of 27.1 GPa. Each 1% of volume changes a by 0.34%, b by 0.38% and c by 0.28%.", "The r²SCAN gap changes by −59 meV when squeezed and by +59 meV when stretched, so dE/d ln V is 2.95 eV and dE/dP is −108.9 meV per GPa.", "The least direct gap changes by −69 meV when squeezed and by +69 meV when stretched, so its dE/d ln V is 3.46 eV and its dE/dP is −127.5 meV per GPa."]}, "run_times": {"this_property": ["r²SCAN relaxation in a fixed cell, 6 runs (36 atoms, 54 k-points): from 48 s (3 steps) to 92 s (6 steps) on 16 vCPUs (AMD EPYC), summing to 6.8 min.", "r²SCAN single point with band energies, 3 runs (36 atoms, 12 k-points, bands at 23 k-points): 17 to 26 s each on 16 vCPUs (AMD EPYC), summing to 68 s.", "Together these used 2.1 vCPU-hours."]}}